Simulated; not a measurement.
{"formula": "Rb2MnV2O6Cl2", "space_group": "Iba2", "property": "orbital make-up of the electronic states", "method": {"name": "r²SCAN+U (U = 1.7 eV on Mn and 1 eV on V), with Löwdin's projections of the states", "program": "our DFT code", "known_error": "In our tests on eleven compounds of Cr to Ni, VASP's U, which acts on other orbitals than our DFT code's, gave the d states 1 to 9 points more of the valence edge, in one made the lowest empty state another band's, and moved the d states' centre up by up to 0.4 eV and the anion's p down by up to 0.6 in the five where those were compared, while another choice of orbitals often changes a share by 10 to 60% of itself."}, "notes": ["Our DFT code projects the states on free atoms' orbitals, made orthogonal by Löwdin's method, and our own script averages over energy, so counts and shares are approximate.", "A shell's centre is the mean energy of the middle 80% of its filled states, over all its element's atoms, and its marks are the means around their 10% and 90% points. Its count includes its share of the bonds, so a formally empty shell has one too.", "What a shell has below the lowest energy that is counted, as in the 2s bands of N, O and F, is left out, so its count can be short.", "Energies are from the valence-band top, and states are counted down to −12 eV, or −17 for Rb 4p. A shell may have gaps between its marks, so its centre is a mean and needn't be a level. Weight in a distant band can pull a mark far out, and the centre too.", "The U lowers the filled states of the shell that it acts on and raises the empty ones, so these figures depend on its size.", "The shares of the highest filled and the lowest empty state are means over any states that are degenerate with them. Those within 0.3 eV can differ, since a flatter band nearby can outweigh that state.", "The rest of the states lies in shells that aren't named, such as most elements' outer s, or in no orbital, as between the atoms. Most metals' empty p shells aren't projected on, so their neighbours' counts and shares take in part of that weight.", "These states are calculated without spin–orbit coupling, which would split Rb 4p.", "The remaining notes are on the crystal's structure and ground state.", "In our tests on oxides of divalent Mn or Ni, the gap in r²SCAN with a U was mostly too narrow, by up to 1.8 eV.", "r²SCAN+U can choose the wrong magnetic order, or give one to a crystal that really has none."], "structure": {"cell": {"a": 5.425, "b": 17.695, "c": 10.454}, "sites": [["Rb", "8c", 0.0063, 0.3739, 0], ["Mn", "4a", 0, 0, 0.2271], ["V", "8c", 0.0396, 0.2, 0.763], ["O", "8c", 0.0337, 0.1147, 0.2071], ["O", "8c", 0.0335, 0.1997, 0.9179], ["O", "8c", 0.1599, 0.2746, 0.2088], ["Cl", "4a", 0, 0, 0.4711], ["Cl", "4b", 0, 0.5, 0.2369]], "relaxed_in": "r²SCAN+U (U = 1.7 eV on Mn and 1 eV on V)", "starting_structure": "a calculated one from the Alexandria database"}, "values": {"filled_shells": {"Rb 4p": {"electrons_per_atom": 6.0, "centre_eV": -9.37, "lower_mark_eV": -9.4, "upper_mark_eV": -9.3}, "Mn 3d": {"electrons_per_atom": 5.1, "centre_eV": -2.48, "lower_mark_eV": -4.1, "upper_mark_eV": -0.5}, "V 3d": {"electrons_per_atom": 2.9, "centre_eV": -4.16, "lower_mark_eV": -5.2, "upper_mark_eV": -2.5}, "O 2p": {"electrons_per_atom": 4.8, "centre_eV": -3.22, "lower_mark_eV": -5.0, "upper_mark_eV": -1.6}, "Cl 3p": {"electrons_per_atom": 5.7, "centre_eV": -1.86, "lower_mark_eV": -3.5, "upper_mark_eV": -1.0}}, "shares_within_0.3_eV_of_the_valence_band_top_percent": {"Mn 3d": 47, "O 2p": 25, "Cl 3p": 19, "V 3d": 4, "the rest": 5}, "shares_within_0.3_eV_of_the_conduction_band_bottom_percent": {"V 3d": 73, "O 2p": 22, "Mn 3d": 1, "the rest": 4}, "shares_of_the_highest_filled_state_percent": {"Mn 3d": 47, "O 2p": 24, "Cl 3p": 20, "V 3d": 4, "the rest": 5}, "shares_of_the_lowest_empty_state_percent": {"V 3d": 75, "O 2p": 21, "the rest": 4}}, "ground_state": {"method": "r²SCAN+U", "program": "our DFT code", "energy_above_hull_meV_per_atom": 16, "magnetic_order": "antiferromagnetic"}, "notes_on_the_results": {"notes": ["The highest energy at which Rb 4p holds most of the states is −9.29 eV, and the next band begins 3.90 eV above that.", "The remaining notes are on the crystal's structure and ground state.", "Another structure of this formula, one from the Materials Project in space group Cm, lies 7 meV per atom below the crystal."]}, "run_times": {"this_property": ["Our DFT code, r²SCAN+U single point with density of states (52 atoms, 3×3×3 k-mesh, 294-point k-mesh for the density of states, spin-polarised): 27 min on 16 vCPUs (Intel Xeon)."]}}